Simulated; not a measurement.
{"formula": "SrYCuTe3", "space_group": "Pnma", "property": "band gap", "method": {"name": "HSE06, without phonons or spin–orbit coupling, but for the values that name the coupling", "program": "dft", "known_error": "In our tests on 80 compounds of Cu or Ag, HSE06 missed the measured gap by 0.35 eV on average, and was usually too narrow."}, "notes": ["The change that spin–orbit coupling makes to the gap is from HSE06 made self-consistent with it.", "HSE06's band edges weren't searched for again with the coupling, so its gap with that may really be narrower."], "caution": "The crystal's structure or ground state is in some doubt; see the notes after the results.", "structure": {"cell": {"a": 11.339, "b": 4.322, "c": 14.416}, "sites": [["Sr", "4c", 0.229, 0.25, 0.0036], ["Y", "4c", 0.4812, 0.25, 0.2454], ["Cu", "4c", 0.2596, 0.25, 0.721], ["Te", "4c", 0.0825, 0.25, 0.6049], ["Te", "4c", 0.2344, 0.25, 0.3288], ["Te", "4c", 0.4491, 0.25, 0.6132]], "relaxed_in": "r²SCAN+rVV10", "starting_structure": "a calculated one from the Open Quantum Materials Database"}, "values": {"band_gap_eV": 1.25, "gap_type": "direct", "valence_top_at": "Γ", "conduction_bottom_at": "Γ", "least_direct_gap_eV": 1.25, "band_gap_with_spin_orbit_eV": 0.99, "least_direct_gap_with_spin_orbit_eV": 0.99}, "ground_state": {"method": "r²SCAN+rVV10", "program": "dft", "energy_above_hull_meV_per_atom": 0, "band_gap_eV": 0.84, "band_gap_with_spin_orbit_eV": 0.65, "magnetic_order": "none"}, "notes_on_the_results": {"notes": ["The remaining notes are on the crystal's structure and ground state.", "The ground state's band edges weren't searched for again with spin–orbit coupling, so its gap with that may be too wide."]}, "run_times": {"this_property": ["HSE06 single point with band energies (24 atoms, 12 k-points, bands at 2 k-points): 51 s on 32 vCPUs (Intel Xeon).", "HSE06 single point (24 atoms, 12 k-points): 41 s on 32 vCPUs (Intel Xeon).", "HSE06 single point (24 atoms, 6 k-points): 34 s on 16 vCPUs (Intel Xeon).", "HSE06+SOC single point (24 atoms, 6 k-points): 2.4 min on 32 vCPUs (Intel Xeon).", "Together these used 2.2 vCPU-hours."]}}